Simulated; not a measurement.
{"formula": "Rb3LaY2S6", "space_group": "C2/m", "property": "band gap", "method": {"name": "HSE06, without phonons or spin–orbit coupling, but for the values that name the coupling", "program": "dft", "known_error": "In our tests on 150 semiconductors to which it gave 1 to 4 eV, HSE06 missed the measured gap by 0.3 eV on average, and was up to about 1 eV too narrow in ionic ones."}, "notes": ["Coordinates of k are in the reciprocal axes of the conventional cell."], "structure": {"cell": {"a": 7.153, "b": 12.389, "c": 7.976, "beta": 107.42}, "sites": [["Rb", "2a", 0, 0, 0], ["Rb", "4g", 0, 0.3355, 0], ["La", "2d", 0, 0.5, 0.5], ["Y", "4h", 0, 0.1668, 0.5], ["S", "4i", 0.2196, 0, 0.6957], ["S", "8j", 0.2384, 0.3271, 0.6963]], "relaxed_in": "r²SCAN+rVV10", "starting_structure": "a calculated one from the Alexandria database"}, "values": {"band_gap_eV": 3.34, "gap_type": "indirect", "valence_top_at": "Γ", "conduction_bottom_at": "zone-boundary point k = (0, 1, 0)", "least_direct_gap_eV": 3.63, "least_direct_gap_at": "zone-boundary point k = (0.5, 0.5, −0.5)", "band_gap_with_spin_orbit_eV": 3.31}, "ground_state": {"method": "r²SCAN+rVV10", "program": "dft", "energy_above_hull_meV_per_atom": 7, "band_gap_eV": 2.75, "magnetic_order": "none"}, "notes_on_the_results": {"notes": ["The gap with spin–orbit coupling is HSE06's, less the 0.03 eV that the coupling takes from the gap in r²SCAN on this structure."]}, "run_times": {"this_property": ["HSE06 single point with band energies (12 atoms, 30 k-points, bands at 4 k-points): 21 s on 16 vCPUs (Intel Xeon).", "r²SCAN single point, 2 runs (12 atoms): 11 s (30 k-points) and 29 s (108 k-points) on 4 vCPUs (Intel Xeon).", "r²SCAN single point with band energies (12 atoms, 30 k-points, bands at 69 k-points): 4 s on 16 vCPUs (AMD EPYC).", "r²SCAN single point with band energies, 2 runs (12 atoms, 30 k-points): 20 s (bands at 30 k-points) and 24 s (bands at 47 k-points) on 4 vCPUs (Intel Xeon).", "r²SCAN+SOC single point with band energies (12 atoms, 30 k-points, with a search for the band edges over many further k-points): 36 s on 16 vCPUs (Intel Xeon).", "Together these used 22 vCPU-minutes.", "Of these, the runs added for a study of the band edges with spin–orbit coupling (methods run: r²SCAN, r²SCAN+SOC) used 16 vCPU-minutes.", "A calculation may also rest on runs that weren't added for it."]}}